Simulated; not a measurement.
{"material": "amorphous SiO₂/largely crystalline HfO₂ with an oxide layer of Ba, at 10.9×10¹⁴ cations/cm²", "family": "thinner and thicker dipole layers between amorphous silica and largely crystalline hafnia", "design": {"dopant": "Ba", "codopant": null, "share": 50, "cations": 12}, "added_cations_1e14_per_cm2": {"Ba": 10.88}, "method": "Learned potentials made this structure. NEP89 quenched the two films, and PET-MAD relaxed them, and then, with every mass set to 25 u, melted the middle of the stack at 5000 K, held it at 3200 K for 4.5 ps, cooled it to 1400 K in 9 ps and then to 100 K, and relaxed it. r²SCAN at 500 eV (PAW, Γ point, dipole correction) then relaxed it for up to 12 steps, towards 0.12 eV/Å. Atoms tagged 0 stayed where the potentials put them, and those tagged 2 moved as one body. The undoped stacks' and crystalline oxides' values were calculated beforehand in the DFT code, with the same PAW files. A threshold shift is the vacuum step of a blank, which is the same stack with a layer of HfO₂, less this stack's. The blank's layer has as many cations as this one. What HSE06 adds to the blank is taken from a blank with eight. No cell was tested for whether bonds still join the silica to the hafnia.", "check_against_measurements": "At this dose the method failed its check. With La, Al and Y, mean shifts from the blank were 0.37 V off, where predicting no shift gives 0.29, though the three came out in the measured order. From the stack with no layer, which wasn't the check's zero, they were 0.20 V off. The measured values were interpolated or scaled from other doses, and the other elements and quantities are unchecked at this one. No measured shift was compared for Ba.", "limits": "There is no silicon channel, gate metal or fixed charge, and the layer was put at the interface by hand. The potentials have no explicit long-range electrostatics. PET-MAD's energies favour large dipoles more than r²SCAN's do, so it probably exaggerates differences between layers. The slab's free faces can set its gap. The melt's height is fixed by an assumed volume for each oxide, which the added thickness mostly repeats.", "note": "This is one small glass. Its step scatters from glass to glass by 0.6 to 1.2 V, depending on the layer, so only the mean of many is a prediction. A state's shares are as the DFT code divides it among the atoms, and another division would give other shares.", "zero_of_the_shifts": "The blank only adds HfO₂ to HfO₂, which should shift nothing, yet its vacuum step lies 0.41 ± 0.05 V from that of the stack with no layer, for an unknown cause. So the zero of these shifts is unsure by about that much, and those from the blank were mostly more negative than the measured ones.", "threshold_shift_of_all_cells_V": {"mean": -1.905, "standard_error": 0.092, "cells": 128, "mean_from_the_stack_with_no_layer": -1.495}, "r2SCAN": {"vacuum_step_hafnia_less_silica_eV": 2.091, "slab_gap_eV": 2.056, "highest_filled_state_shares": {"O": 0.95, "Si": 0.0, "Hf": 0.04, "Ba": 0.0}, "lowest_empty_state_shares": {"O": 0.67, "Si": 0.24, "Hf": 0.0, "Ba": 0.08}, "threshold_shift_V": -3.175, "largest_force_left_eV_per_angstrom": 0.181, "dopants": {"Ba": {"effective_coordination_number": 4.79, "oxygen_bond_angstrom": 2.628, "share_of_its_oxygens_on_Si": 0.59, "share_of_its_oxygens_on_Hf": 0.44}}, "Si_O_Si_bridges": 41, "oxygens_on_one_Si": 14, "O_O_bonds": 0}, "structure_from_the_learned_potentials": {"cell_angstrom": [10.5, 10.5, 31.0], "elements": "O O O Si O O Si O O Si Si Si O O Si Si O Si O Si O Si Si Si O O Si O Si O O O Si Si O O Si O O Si O O Si O O O O O O O O O O Si O Si Si O O Si O O O O O O O O Si O O O O O O O Hf Hf Hf Hf Hf Hf O Hf O Hf O O O O Hf O Hf O O O Hf O O Hf O O O O O O Hf Hf O O O O Hf Hf O O O O O O O O O O Hf O O O O O Hf Hf Hf Hf O Hf O Hf O O O O O Hf O O O O Ba Ba Ba Ba O Ba Ba O Ba O Ba O Ba Ba O O Ba O Ba O", "tags": "100100001000001110111101111100100010100001000010111100110001100001110101211222212111111212221122221122111111212121212111212221212211222212121221111111111111111111111111", "positions_angstrom": [[8.855, 10.18, 13.489], [1.394, 6.51, 7.31], [8.62, 4.161, 5.052], [9.708, 6.661, 13.122], [8.257, 10.079, 8.592], [5.277, 7.773, 5.524], [3.845, 8.242, 6.092], [9.301, 0.424, 6.49], [5.015, 8.571, 9.851], [4.896, 7.31, 8.802], [1.675, 0.043, 8.678], [8.517, 4.153, 8.18], [9.757, 8.275, 7.223], [2.667, 0.768, 7.641], [8.407, 10.028, 10.241], [6.505, 1.697, 11.046], [1.554, 2.56, 10.45], [6.628, 7.547, 6.378], [4.599, 5.991, 9.641], [2.763, 1.584, 10.703], [3.975, 2.229, 9.775], [4.747, 5.254, 17.43], [4.367, 3.67, 6.095], [5.757, 9.178, 11.169], [9.854, 9.798, 10.977], [9.063, 6.402, 11.584], [9.761, 5.868, 10.224], [0.006, 8.123, 13.007], [2.022, 5.938, 5.927], [6.277, 7.185, 7.945], [7.365, 8.937, 10.819], [3.202, 4.806, 5.96], [3.911, 0.792, 6.63], [8.727, 9.536, 7.141], [6.431, 2.49, 9.548], [3.847, 7.892, 7.696], [10.1, 9.706, 12.652], [3.892, 2.138, 5.672], [4.679, 3.568, 7.684], [0.535, 7.675, 8.03], [0.061, 2.708, 6.221], [0.371, 4.815, 10.499], [7.195, 4.681, 5.722], [7.486, 8.92, 6.31], [1.434, 8.998, 8.274], [0.747, 5.16, 5.21], [4.874, 6.203, 16.078], [3.81, 9.864, 5.849], [10.373, 7.092, 9.373], [7.989, 1.01, 10.802], [4.695, 3.678, 17.009], [0.875, 0.237, 12.968], [7.202, 4.192, 7.26], [10.064, 4.243, 5.872], [6.452, 2.836, 12.154], [1.328, 4.407, 14.186], [5.148, 2.332, 8.613], [7.341, 6.294, 5.661], [0.371, 0.977, 8.476], [1.868, 1.454, 13.471], [2.365, 0.098, 10.139], [2.702, 7.331, 5.338], [9.688, 4.899, 7.323], [8.979, 2.593, 8.297], [5.714, 4.137, 5.244], [1.0, 4.423, 15.745], [0.311, 5.489, 13.401], [8.436, 5.022, 9.56], [9.943, 1.676, 7.345], [5.42, 8.324, 12.481], [5.21, 1.019, 7.626], [5.563, 0.34, 11.205], [9.947, 0.891, 25.948], [1.194, 9.608, 20.265], [9.955, 1.897, 22.078], [1.198, 3.284, 23.932], [2.95, 4.701, 24.413], [1.197, 2.038, 25.52], [8.203, 7.283, 25.523], [10.021, 5.622, 20.42], [6.45, 4.702, 24.413], [8.216, 3.028, 21.682], [6.852, 9.42, 17.56], [8.144, 8.406, 21.809], [4.665, 7.058, 20.248], [2.787, 0.354, 20.397], [6.434, 9.617, 22.378], [8.209, 8.532, 23.94], [10.031, 4.416, 22.162], [1.199, 5.812, 24.133], [9.95, 9.947, 24.426], [1.201, 8.533, 23.94], [1.194, 3.013, 21.784], [2.933, 7.21, 22.054], [9.953, 8.58, 25.902], [2.949, 8.581, 25.896], [8.199, 2.036, 25.518], [2.947, 3.334, 25.888], [8.192, 7.151, 19.806], [6.414, 5.755, 20.465], [9.948, 3.332, 25.893], [4.698, 0.563, 24.129], [9.952, 9.711, 22.243], [3.143, 0.744, 18.46], [2.598, 8.483, 16.191], [6.516, 7.177, 21.89], [4.746, 8.488, 21.809], [3.013, 5.787, 20.619], [4.701, 5.816, 24.125], [4.714, 4.431, 20.33], [6.446, 3.333, 25.884], [2.961, 4.483, 22.313], [2.947, 9.95, 24.422], [8.465, 8.75, 18.457], [2.954, 6.139, 25.941], [6.365, 2.068, 21.521], [8.201, 0.559, 24.134], [8.562, 1.941, 19.982], [9.107, 7.683, 16.887], [3.162, 1.995, 21.556], [2.948, 0.893, 25.944], [9.886, 7.187, 21.837], [1.196, 0.561, 24.135], [4.696, 3.289, 23.929], [6.448, 9.95, 24.421], [1.087, 1.698, 20.126], [6.45, 6.139, 25.94], [4.568, 9.796, 20.26], [8.204, 3.284, 23.932], [8.201, 5.812, 24.129], [9.898, 0.488, 20.474], [4.786, 3.198, 21.896], [4.697, 2.039, 25.514], [4.702, 7.285, 25.519], [9.949, 6.137, 25.945], [9.95, 4.699, 24.417], [8.16, 9.743, 20.314], [1.2, 7.284, 25.524], [8.124, 4.599, 20.366], [6.452, 8.581, 25.893], [2.919, 9.727, 22.285], [4.7, 8.538, 23.937], [6.446, 0.892, 25.942], [1.164, 8.272, 21.784], [6.431, 4.528, 22.298], [2.582, 1.341, 14.873], [10.098, 5.128, 18.493], [8.415, 6.568, 14.035], [7.51, 8.742, 15.048], [4.584, 3.044, 14.598], [8.26, 5.221, 17.005], [2.477, 4.578, 9.276], [0.984, 2.877, 13.482], [1.356, 10.453, 16.822], [1.09, 6.714, 17.296], [1.379, 4.388, 20.325], [9.826, 2.715, 11.498], [1.278, 6.895, 20.1], [3.434, 7.357, 14.248], [3.351, 5.635, 18.279], [6.326, 1.062, 19.186], [2.044, 3.245, 18.087], [3.065, 1.541, 12.311], [9.805, 10.223, 18.406], [6.424, 5.748, 11.546], [6.082, 5.65, 18.332], [4.5, 8.411, 18.029], [2.855, 4.765, 13.799]]}, "structure_after_r2SCAN": {"cell_angstrom": [10.5, 10.5, 31.0], "elements": "O O O Si O O Si O O Si Si Si O O Si Si O Si O Si O Si Si Si O O Si O Si O O O Si Si O O Si O O Si O O Si O O O O O O O O O O Si O Si Si O O Si O O O O O O O O Si O O O O O O O Hf Hf Hf Hf Hf Hf O Hf O Hf O O O O Hf O Hf O O O Hf O O Hf O O O O O O Hf Hf O O O O Hf Hf O O O O O O O O O O Hf O O O O O Hf Hf Hf Hf O Hf O Hf O O O O O Hf O O O O Ba Ba Ba Ba O Ba Ba O Ba O Ba O Ba Ba O O Ba O Ba O", "tags": "100100001000001110111101111100100010100001000010111100110001100001110101211222212111111212221122221122111111212121212111212221212211222212121221111111111111111111111111", "positions_angstrom": [[8.936, 10.337, 13.307], [1.394, 6.51, 7.31], [8.62, 4.161, 5.052], [9.736, 6.624, 13.0], [8.257, 10.079, 8.592], [5.277, 7.773, 5.524], [3.845, 8.242, 6.092], [9.301, 0.424, 6.49], [5.034, 8.619, 9.8], [4.896, 7.31, 8.802], [1.675, 0.043, 8.678], [8.517, 4.153, 8.18], [9.757, 8.275, 7.223], [2.667, 0.768, 7.641], [8.469, 10.009, 10.225], [6.576, 1.679, 11.004], [1.539, 2.439, 10.54], [6.628, 7.547, 6.378], [4.693, 6.031, 9.702], [2.8, 1.515, 10.696], [3.986, 2.212, 9.777], [4.927, 5.24, 16.993], [4.367, 3.67, 6.095], [5.819, 9.178, 11.106], [9.944, 9.769, 10.894], [9.083, 6.431, 11.479], [9.682, 5.825, 10.114], [-0.04, 8.123, 12.974], [2.022, 5.938, 5.927], [6.277, 7.185, 7.945], [7.428, 8.915, 10.79], [3.202, 4.806, 5.96], [3.911, 0.792, 6.63], [8.727, 9.536, 7.141], [6.447, 2.472, 9.524], [3.847, 7.892, 7.696], [10.183, 9.726, 12.577], [3.892, 2.138, 5.672], [4.679, 3.568, 7.684], [0.535, 7.675, 8.03], [0.061, 2.708, 6.221], [0.15, 4.623, 10.292], [7.195, 4.681, 5.722], [7.486, 8.92, 6.31], [1.434, 8.998, 8.274], [0.747, 5.16, 5.21], [5.036, 5.841, 15.429], [3.81, 9.864, 5.849], [10.415, 7.06, 9.372], [8.05, 0.994, 10.74], [5.02, 3.617, 16.826], [0.994, 0.195, 12.917], [7.202, 4.192, 7.26], [10.064, 4.243, 5.872], [6.592, 2.811, 12.119], [1.652, 4.477, 13.639], [5.148, 2.332, 8.613], [7.341, 6.294, 5.661], [0.371, 0.977, 8.476], [1.994, 1.424, 13.406], [2.414, 0.039, 10.108], [2.702, 7.331, 5.338], [9.688, 4.899, 7.323], [8.979, 2.593, 8.297], [5.714, 4.137, 5.244], [1.97, 4.684, 15.176], [0.372, 5.46, 13.166], [8.301, 5.113, 9.474], [9.943, 1.676, 7.345], [5.514, 8.322, 12.42], [5.21, 1.019, 7.626], [5.638, 0.331, 11.166], [10.112, 1.02, 25.481], [1.401, 9.676, 19.728], [10.095, 2.009, 21.623], [1.363, 3.413, 23.465], [3.115, 4.83, 23.947], [1.363, 2.167, 25.053], [8.368, 7.412, 25.056], [10.176, 5.705, 19.942], [6.615, 4.831, 23.946], [8.358, 3.143, 21.223], [7.0, 9.474, 17.099], [8.314, 8.524, 21.383], [4.82, 7.122, 19.84], [2.968, 0.445, 20.004], [6.602, 9.717, 21.9], [8.374, 8.661, 23.474], [10.168, 4.526, 21.665], [1.364, 5.94, 23.666], [10.115, 10.076, 23.959], [1.366, 8.662, 23.473], [1.34, 3.106, 21.349], [3.064, 7.308, 21.602], [10.118, 8.708, 25.436], [3.114, 8.71, 25.429], [8.364, 2.165, 25.051], [3.112, 3.463, 25.422], [8.396, 7.184, 19.234], [6.566, 5.84, 20.017], [10.113, 3.461, 25.427], [4.863, 0.692, 23.662], [10.137, 9.82, 21.754], [3.42, 0.882, 18.091], [2.892, 8.515, 15.805], [6.723, 7.273, 21.399], [4.927, 8.571, 21.376], [3.162, 5.872, 20.204], [4.866, 5.944, 23.658], [4.867, 4.521, 19.849], [6.612, 3.461, 25.417], [3.134, 4.595, 21.849], [3.112, 10.078, 23.955], [8.631, 8.855, 18.008], [3.119, 6.267, 25.475], [6.514, 2.178, 21.075], [8.366, 0.688, 23.667], [8.7, 2.034, 19.532], [9.299, 7.822, 16.416], [3.313, 2.11, 21.122], [3.114, 1.022, 25.478], [10.044, 7.287, 21.325], [1.362, 0.69, 23.668], [4.861, 3.418, 23.463], [6.614, 10.079, 23.955], [1.251, 1.759, 19.689], [6.616, 6.268, 25.474], [4.739, 9.854, 19.822], [8.37, 3.413, 23.465], [8.366, 5.941, 23.663], [10.036, 0.607, 20.026], [4.94, 3.307, 21.446], [4.862, 2.168, 25.047], [4.867, 7.414, 25.053], [10.115, 6.266, 25.479], [10.116, 4.828, 23.951], [8.317, 9.812, 19.844], [1.366, 7.413, 25.057], [8.273, 4.678, 19.826], [6.617, 8.71, 25.427], [3.071, 9.83, 21.814], [4.865, 8.666, 23.471], [6.612, 1.021, 25.475], [1.322, 8.381, 21.31], [6.601, 4.643, 21.805], [2.676, 1.397, 14.818], [10.346, 5.144, 17.986], [8.438, 6.395, 13.88], [7.548, 8.762, 14.736], [4.634, 3.206, 14.462], [8.357, 5.324, 16.739], [2.582, 4.689, 10.022], [1.149, 2.878, 13.342], [1.565, 10.425, 16.686], [1.273, 6.816, 16.916], [1.55, 4.465, 19.878], [9.78, 2.657, 11.631], [1.442, 6.975, 19.614], [3.513, 7.318, 13.937], [3.531, 5.7, 17.744], [6.429, 1.149, 18.768], [2.243, 3.292, 17.718], [3.205, 1.442, 12.271], [9.915, 10.376, 17.947], [6.481, 5.773, 11.764], [6.186, 5.891, 17.833], [4.698, 8.437, 17.681], [2.927, 4.778, 12.676]]}, "run_times": ["melt and quench of 2 cells with the learned potential PET-MAD, 64 runs (168 atoms): 2,013 to 5,289 s each on 4 vCPUs (AMD EPYC, Intel Xeon).", "r²SCAN relaxation, 127 runs (168 atoms): 137 to 1,746 s each on 16 vCPUs (AMD EPYC, Intel Xeon).", "HSE06 single point, 4 runs (168 atoms): 495 to 1,125 s each on 16 vCPUs (AMD EPYC, Intel Xeon).", "r²SCAN relaxation (168 atoms): 643 s on 16 vCPUs (AMD EPYC)."]}